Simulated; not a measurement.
{"material": "amorphous Si₄O₅N₂", "defect": "Te in place of Si", "method": "These results are calculated by density functional theory, in the hybrid HSE06 unless a key names another functional. The film is modelled by 6 periodic cells, with no surface, which were chosen from 32 for a low energy, a wide gap and few dangling bonds. First learned NEP potentials quenched them from the melt at about 4 K/ps and a chosen density, with springs against gas molecules, and the learned PET-MAD-S 1.6 annealed those. r²SCAN then aged each by keeping whichever of over 100 local disturbances lowered it, and r²SCAN+rVV10 relaxed it to zero stress. Plain r²SCAN then relaxed its atoms once more. Each site is a random Si atom of a cell. The film only relaxes about the defect, and isn't melted or annealed with it, so an impurity that was there during growth may be bonded otherwise. Our plane-wave PAW DFT code relaxed each charge at fixed volume and spin, first in r²SCAN (500 eV) from distorted starts and from the neighbouring charges' structures, and then in HSE06 (450 eV) from the best of those, at the k-point (¼, ¼, ¼), with Γ too for the band edges. Spin–orbit coupling and zero-point motion are left out. Charged cells have Kumagai and Oba's correction, and vertical levels that of Gake et al., both in our own code, with the film's dielectric constants from perturbation theory in r²SCAN, at Γ in one to three of its cells.", "known_error": "In our tests, mostly on vacancies, H and main-group guests in oxides and nitrides, a site's thermodynamic level in HSE06 moved by 0.05 eV in VASP at the same structures (root mean square), by 0.2 in a cell four times as large, and by 0.2 with 60% more starts, which moved a mean of six sites by 0.1. Most hardly moved, and a few by 1 eV or more. Those starts moved HSE06's vertical levels by 0.4 eV, and formation energies in both HSE06 and r²SCAN by 0.2, apart from two sites in Si₃N₄. Where we compared them, HSE06's gaps of such cells lay from about 1.5 eV under measured ones (SiO₂ and AlN) to about 1 over (Nb₂O₅), so whether a level near an edge is in a real film's gap isn't settled.", "check_against_measurements": "We found no measured level of an identified defect in an amorphous nitride. In HSE06, eleven vertical levels in amorphous oxides were 0.9 eV from measured absorption, photoemission and detrapping energies (root mean square), which misses our bar of 0.6, though an absorption also has the attraction that these leave out. The error in a change was 1.2 eV, against 2.1 for predicting none. HSE06's thermodynamic levels in two silicate glasses failed against redox potentials in melts: under 80% of pairs were in order, and changes were worse than predicting none. A melt compensates each charge and these cells don't, and the errors follow the defect's charge, by about 1 eV for each unit.", "warnings": ["Some of these results are doubtful; see the notes after them."], "definitions": "A level is the Fermi level at which two relaxed charges are equal in energy, whatever barrier lies between them. A vertical level keeps the atoms of its first charge, and has no attraction between electron and hole. Each method's edges are its own highest filled and lowest empty levels of the same cell with nothing added. They can be tail states, and they and the film's own traps can lie on the miscoordinated atoms that a fast quench leaves. U is the level at which a charge gains an electron less that at which it loses one. It is given only at sites where every carrier is on or beside the defect, and the spin on the Te changes in both steps with no bond between anions made or broken, so its mean needn't be the difference of the mean levels. A carrier counts as spread if under about half of it lies in a sphere of 15 atoms' volume. So small a cell can't hold a shallow, hydrogen-like state. A state with no unpaired electron is spin-restricted. Each method has its own state of each charge, which is the lowest that it found, except that one with a spread carrier has to be 0.7 eV lower to count, and one with a carrier trapped elsewhere 0.5 eV. Charges that weren't tried can be lower, as the film itself can trap further carriers. A bond is any contact within 0.45 Å of the covalent radii's sum that no third atom bridges at over 80°. Formation energies have the Fermi level at the method's own valence edge, and exchange atoms with trigonal Te and Si. They leave out what the glass itself gained, where undoing the defect shows a gain. If the Te held all the change, its formal valence would be the charge plus 4.", "charges_tried": ["+2", "+1", "0", "−1"], "sites": 6, "levels": [{"charges": "+2/+1", "above_valence_edge_in_hse06_ev": {"mean": -0.26, "standard_deviation": 0.54, "sites": 6}, "below_conduction_edge_in_hse06_ev": {"mean": 5.72, "standard_deviation": 0.55, "sites": 6}, "above_valence_edge_by_site_in_hse06_ev": [-0.22, -0.32, -1.27, 0.15, 0.27, -0.19], "above_valence_edge_where_all_carriers_are_on_or_beside_the_defect_in_hse06_ev": {"mean": -0.24, "standard_deviation": 0.07, "sites": 3}, "above_valence_edge_in_r2scan_ev": {"mean": -1.03, "standard_deviation": 0.46, "sites": 6}, "notes_on_hse06": ["At 4 of the 6 sites it lies below the valence edge, so charge +2 is at best metastable.", "At 2 of the 6 sites a carrier lies mainly on the film's atoms beyond the defect's first neighbours at charge +2 and +1, in a trap that the film has anyway or that the defect made.", "At 1 of the 6 sites a carrier lies mainly on the film's atoms beyond the defect's first neighbours at charge +1, in a trap that the film has anyway or that the defect made."]}, {"charges": "+1/0", "above_valence_edge_in_hse06_ev": {"mean": 0.56, "standard_deviation": 0.08, "sites": 6}, "below_conduction_edge_in_hse06_ev": {"mean": 4.89, "standard_deviation": 0.37, "sites": 6}, "above_valence_edge_by_site_in_hse06_ev": [0.59, 0.51, 0.7, 0.48, 0.49, 0.61], "above_valence_edge_where_all_carriers_are_on_or_beside_the_defect_in_hse06_ev": {"mean": 0.57, "standard_deviation": 0.05, "sites": 3}, "above_valence_edge_in_r2scan_ev": {"mean": -0.04, "standard_deviation": 0.05, "sites": 6}, "notes_on_hse06": ["At 3 of the 6 sites a carrier lies mainly on the film's atoms beyond the defect's first neighbours at charge +1, in a trap that the film has anyway or that the defect made."]}, {"charges": "0/−1", "above_valence_edge_in_hse06_ev": {"mean": 3.81, "standard_deviation": 0.49, "sites": 6}, "below_conduction_edge_in_hse06_ev": {"mean": 1.64, "standard_deviation": 0.27, "sites": 6}, "above_valence_edge_by_site_in_hse06_ev": [4.26, 4.02, 3.19, 3.68, 3.33, 4.39], "above_valence_edge_in_r2scan_ev": {"mean": 3.08, "standard_deviation": 0.48, "sites": 6}}], "vertical_levels": [{"from_charge": "+2", "to_charge": "+1", "above_valence_edge_in_hse06_ev": {"mean": 1.59, "standard_deviation": 0.61, "sites": 4}, "below_conduction_edge_in_hse06_ev": {"mean": 3.92, "standard_deviation": 0.28, "sites": 4}, "above_valence_edge_by_site_in_hse06_ev": [2.45, 1.3, 1.05, null, null, 1.57], "notes_on_hse06": ["At 2 of the 6 sites there is no value, as a carrier lay away from the defect, the orbital nearest the gap wasn't the defect's, the changed state wasn't found on it, or a calculation failed. The mean leaves such sites out."]}, {"from_charge": "+1", "to_charge": "+2", "above_valence_edge_in_hse06_ev": {"mean": -1.54, "sites": 1}, "below_conduction_edge_in_hse06_ev": {"mean": 6.86, "sites": 1}, "above_valence_edge_by_site_in_hse06_ev": [null, -1.54, null, null, null, null], "notes_on_hse06": ["At 5 of the 6 sites there is no value, as a carrier lay away from the defect, the orbital nearest the gap wasn't the defect's, the changed state wasn't found on it, or a calculation failed. The mean leaves such sites out.", "At 1 of the 6 sites it lies within the valence band."]}, {"from_charge": "+1", "to_charge": "0", "above_valence_edge_in_hse06_ev": {"mean": 1.81, "standard_deviation": 0.1, "sites": 3}, "below_conduction_edge_in_hse06_ev": {"mean": 3.85, "standard_deviation": 0.32, "sites": 3}, "above_valence_edge_by_site_in_hse06_ev": [1.75, 1.75, null, null, null, 1.93], "notes_on_hse06": ["At 3 of the 6 sites there is no value, as a carrier lay away from the defect, the orbital nearest the gap wasn't the defect's, the changed state wasn't found on it, or a calculation failed. The mean leaves such sites out."]}, {"from_charge": "0", "to_charge": "+1", "above_valence_edge_in_hse06_ev": {"mean": -0.45, "standard_deviation": 0.14, "sites": 4}, "below_conduction_edge_in_hse06_ev": {"mean": 5.96, "standard_deviation": 0.26, "sites": 4}, "above_valence_edge_by_site_in_hse06_ev": [-0.31, -0.48, -0.64, null, null, -0.38], "notes_on_hse06": ["At 4 of the 6 sites it lies within the valence band.", "At 2 of the 6 sites there is no value, as a carrier lay away from the defect, the orbital nearest the gap wasn't the defect's, the changed state wasn't found on it, or a calculation failed. The mean leaves such sites out."]}, {"from_charge": "0", "to_charge": "−1", "above_valence_edge_in_hse06_ev": {"mean": 5.43, "standard_deviation": 0.43, "sites": 6}, "below_conduction_edge_in_hse06_ev": {"mean": 0.03, "standard_deviation": 0.35, "sites": 6}, "above_valence_edge_by_site_in_hse06_ev": [5.66, 5.81, 5.14, 5.14, 4.89, 5.93], "notes_on_hse06": ["At 3 of the 6 sites it lies within the conduction band."]}, {"from_charge": "−1", "to_charge": "0", "above_valence_edge_in_hse06_ev": {"mean": 2.14, "standard_deviation": 0.57, "sites": 6}, "below_conduction_edge_in_hse06_ev": {"mean": 3.31, "standard_deviation": 0.27, "sites": 6}, "above_valence_edge_by_site_in_hse06_ev": [2.67, 2.13, 1.37, 2.26, 1.61, 2.81]}], "u_by_charge_in_hse06_ev": {"+1": {"mean": 0.81, "standard_deviation": 0.02, "sites": 3}, "0": {"mean": 3.65, "standard_deviation": 0.14, "sites": 3}}, "states_in_hse06": [{"charge": "+2", "sites_by_where_its_carriers_lie": {"on or beside the defect": 4, "some trapped elsewhere in the film": 2}, "sites_where_it_is_the_lowest_of_the_charges_tried_somewhere_in_the_gap": 2, "sites_by_unpaired_electrons": {"0": 6}, "sites_with_a_new_bond_between_anions": {"N–N": 2}, "the_guests_spin_and_bonds_are_of": "the 4 of these sites with no carrier elsewhere", "bonds_of_the_added_Te": {"O": {"mean_number": 2.5, "mean_length_angstrom": 1.9}, "N": {"mean_number": 2.0, "mean_length_angstrom": 1.91}}, "formation_energy_in_r2scan_ev": {"mean": 7.62, "standard_deviation": 0.87, "sites": 6}}, {"charge": "+1", "sites_by_where_its_carriers_lie": {"on or beside the defect": 3, "some trapped elsewhere in the film": 3}, "sites_where_it_is_the_lowest_of_the_charges_tried_somewhere_in_the_gap": 6, "sites_by_unpaired_electrons": {"1": 6}, "sites_by_element_with_most_spin": {"N": 3, "O": 2, "Te": 1}, "the_guests_spin_and_bonds_are_of": "the 3 of these sites with no carrier elsewhere", "spin_on_the_added_Te_where_the_state_has_unpaired_electrons": {"mean": 0.28, "standard_deviation": 0.01, "sites": 3}, "bonds_of_the_added_Te": {"N": {"mean_number": 2.0, "mean_length_angstrom": 1.96}, "O": {"mean_number": 2.0, "mean_length_angstrom": 1.95}}, "formation_energy_in_r2scan_ev": {"mean": 6.59, "standard_deviation": 0.56, "sites": 6}}, {"charge": "0", "sites_by_where_its_carriers_lie": {"on or beside the defect": 6}, "sites_where_it_is_the_lowest_of_the_charges_tried_somewhere_in_the_gap": 6, "sites_by_unpaired_electrons": {"0": 6}, "bonds_of_the_added_Te": {"O": {"mean_number": 2.3, "mean_length_angstrom": 2.0}, "N": {"mean_number": 1.7, "mean_length_angstrom": 2.05}}, "formation_energy_in_r2scan_ev": {"mean": 6.55, "standard_deviation": 0.56, "sites": 6}}, {"charge": "−1", "sites_by_where_its_carriers_lie": {"on or beside the defect": 6}, "sites_where_it_is_the_lowest_of_the_charges_tried_somewhere_in_the_gap": 6, "sites_by_unpaired_electrons": {"1": 6}, "sites_by_element_with_most_spin": {"Te": 6}, "spin_on_the_added_Te_where_the_state_has_unpaired_electrons": {"mean": 0.57, "standard_deviation": 0.03, "sites": 6}, "bonds_of_the_added_Te": {"O": {"mean_number": 2.2, "mean_length_angstrom": 2.07}, "N": {"mean_number": 1.5, "mean_length_angstrom": 2.19}}, "formation_energy_in_r2scan_ev": {"mean": 9.63, "standard_deviation": 0.66, "sites": 6}}], "film": {"cells": 6, "atoms_in_a_cell": {"N": 20, "O": 50, "Si": 40}, "atoms_of_all_its_cells_by_number_of_bonds_in_r2scan": {"N": {"2": 3, "3": 117}, "O": {"2": 298, "3": 2}, "Si": {"3": 1, "4": 239}}, "density_in_r2scan_rvv10_g_per_cm3": 2.5, "static_dielectric_constant_in_r2scan": 4.69, "electronic_dielectric_constant_in_r2scan": 2.55, "gap_in_hse06_ev": 5.45, "gap_in_r2scan_ev": 4.48, "cells_found_to_trap_one_hole_stably_with_nothing_added_in_hse06": "6 of 6", "level_of_that_hole_above_valence_edge_in_hse06_ev": {"mean": 0.21, "standard_deviation": 0.18, "sites": 6}, "cells_found_to_trap_one_electron_stably_with_nothing_added_in_hse06": "6 of 6", "level_of_that_electron_above_valence_edge_in_hse06_ev": {"mean": 4.62, "standard_deviation": 0.86, "sites": 6}}, "notes_on_the_results": {"warnings": ["HSE06 often shares a hole between two O in silica, as at five of our six sites of Al there, where spin resonance finds it on one."]}, "run_times": ["a batch of r²SCAN relaxations in our DFT code, 120 runs (110 atoms): 12 to 1,852 s each on 16 vCPUs (AMD EPYC).", "a batch of r²SCAN single points in our DFT code, 6 runs (110 atoms): 8 to 16 s each on 16 vCPUs (AMD EPYC).", "a batch of HSE06 relaxations in our DFT code, 38 runs (110 atoms): 65 to 704 s each on 16 vCPUs (AMD EPYC, Intel Xeon).", "a batch of HSE06 single points in our DFT code, 12 runs (110 atoms): 26 to 3,788 s each on 16 vCPUs (AMD EPYC)."]}